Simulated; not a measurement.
{"series": "Guests in place of Ni at 0.0 and 4.4 Å in δ-Ni₂Si(100)", "what_changes": "the guest", "about": "These values are gathered from the members' own records, and the series may have further members that aren't given here. A pair of members is compared in the methods that have both. The methods disagree on it if two put it in opposite orders, each by more than any stated margin, and it's otherwise too close to tell if one is within that margin. Signs are counted likewise. A percentage is null where the mean size is within the margin. Agreement between methods doesn't show that they're right.", "quantities": [{"quantity": "the formation energy at the inner site, in eV", "methods_and_checks": ["Plane-wave PAW DFT in VASP 6.6.1, with its usual datasets at 450 eV. rev-vdW-DF2 made the structures, from the proposals of the learned potential PET-MAD. RPBE, BEEF-vdW and r²SCAN+rVV10 are single points on those, with all lengths scaled to each one's own lattice. The face is an ideal one, in a small cell with no other defect, and energies are electronic unless they say otherwise. The outer site is that element's outermost, and the inner one the deepest that was calculated on the same sublattice, each with its depth under the face's outermost atoms. B, C, N, O, P, S, the halogens, Ga, As, In and Sb are counted from their hydrides less H2, H from H2, Mn from its free atom, and the rest from their solids. Our check against measurements, mostly quoted ones, had only lone atoms in pure metals, with no halogen and only two on a lattice site. It added the interstitials' zero-point energies. For the deepest H's energy against the enthalpy of solution in the bulk, in 14 cases (H), rev-vdW-DF2 was off by a mean 0.11 eV (24% of their mean size), and by 21% in the changes between them, which met our mark. The first figure is 42% in RPBE, 52% in BEEF-vdW and 23% in r²SCAN+rVV10. For the face's state against the deepest, beside the enthalpy of segregation, in 15 cases (C, S, Si and H), rev-vdW-DF2 was off by a mean 0.29 eV (23% of their mean size), and by 56% in the changes between them, which missed our mark. The first figure is 25% in RPBE, 25% in BEEF-vdW and 30% in r²SCAN+rVV10. Those on a lattice site were off by 0.70 eV (50%) and 0.75 eV (79%), against measurements that we had marked beforehand as weak."], "members": [{"member": "H", "note": "At 0.0 Å the guest lies 2.4 Å off the site, at the side of the vacancy, whose own cost these energies include. At 4.4 Å the guest lies 1.2 Å off the site, at the side of the vacancy, whose own cost these energies include. The clean slab may be a magnet, as its test with spin gave no usable energy.", "rev-vdW-DF2": 1.75, "RPBE": 1.85, "BEEF-vdW": 2.04, "r²SCAN+rVV10": 1.78}, {"member": "B", "note": "The clean slab may be a magnet, as its test with spin gave no usable energy.", "rev-vdW-DF2": 1.54, "RPBE": 1.79, "BEEF-vdW": 1.81, "r²SCAN+rVV10": 1.7}, {"member": "C", "note": "At 0.0 Å the guest lies 0.9 Å off the site, beside or over the vacancy, rather than in it. At 4.4 Å the guest lies 1.7 Å off the site, beside or over the vacancy, rather than in it. The clean slab may be a magnet, as its test with spin gave no usable energy.", "rev-vdW-DF2": 4.66, "RPBE": 5.01, "BEEF-vdW": 4.97, "r²SCAN+rVV10": 5.09}, {"member": "O", "note": "At 0.0 Å the guest lies 2.1 Å off the site, beside or over the vacancy, rather than in it. At 4.4 Å the guest lies 1.5 Å off the site, beside or over the vacancy, rather than in it. The clean slab may be a magnet, as its test with spin gave no usable energy.", "rev-vdW-DF2": 2.46, "RPBE": 2.9, "BEEF-vdW": 2.71, "r²SCAN+rVV10": 2.61}, {"member": "F", "note": "At 0.0 Å the guest lies 2.2 Å off the site, beside or over the vacancy, rather than in it. The clean slab may be a magnet, as its test with spin gave no usable energy.", "rev-vdW-DF2": 3.01, "RPBE": 3.37, "BEEF-vdW": 3.19, "r²SCAN+rVV10": 3.23}, {"member": "Mg", "note": "The clean slab may be a magnet, as its test with spin gave no usable energy. The state at 0.0 Å may be a magnet, as its test with spin gave no usable energy."}, {"member": "Al", "note": "The clean slab may be a magnet, as its test with spin gave no usable energy. The state at 3.8 Å has one of the film's atoms 1.4 Å off its site, so its energy includes that rearrangement.", "RPBE": 0.6}, {"member": "Si", "note": "The clean slab may be a magnet, as its test with spin gave no usable energy. The state at 3.8 Å may be a magnet, as its test with spin gave no usable energy. The state at 3.8 Å has one of the film's atoms 1.2 Å off its site, so its energy includes that rearrangement.", "rev-vdW-DF2": 1.5, "RPBE": 1.43, "BEEF-vdW": 1.48, "r²SCAN+rVV10": 1.53}, {"member": "P", "note": "The clean slab may be a magnet, as its test with spin gave no usable energy. The state at 0.0 Å isn't the lowest that was found. A structure with the guest over 2.4 Å from the site lies 0.12 eV lower, in rev-vdW-DF2 on the structures' mesh, and such structures weren't sought for themselves.", "rev-vdW-DF2": 1.89, "RPBE": 2.31, "BEEF-vdW": 2.08, "r²SCAN+rVV10": 2.29}, {"member": "S", "note": "At 0.0 Å the guest lies 2.1 Å off the site, beside or over the vacancy, rather than in it. The clean slab may be a magnet, as its test with spin gave no usable energy. The state at 0.0 Å may be a magnet, as its test with spin gave no usable energy. The state at 0.0 Å isn't the lowest that was found. A structure with the guest over 2.4 Å from the site lies 0.18 eV lower, in rev-vdW-DF2 on the structures' mesh, and such structures weren't sought for themselves. The state at 0.7 Å may be a magnet, as its test with spin gave no usable energy. The state at 0.7 Å isn't the lowest that was found. A structure with the guest over 2.4 Å from the site lies 0.69 eV lower, in rev-vdW-DF2 on the structures' mesh, and such structures weren't sought for themselves.", "rev-vdW-DF2": 2.72, "RPBE": 3.3, "BEEF-vdW": 3.08, "r²SCAN+rVV10": 3.26}, {"member": "Cl", "note": "At 0.0 Å the guest lies 2.3 Å off the site, beside or over the vacancy, rather than in it. The clean slab may be a magnet, as its test with spin gave no usable energy. The state at 0.0 Å isn't the lowest that was found. A structure with the guest over 2.4 Å from the site lies 0.18 eV lower, in rev-vdW-DF2 on the structures' mesh, and such structures weren't sought for themselves. The state at 4.4 Å isn't the lowest that was found. A structure with one of the film's atoms moved by over 1.5 Å lies 0.86 eV lower, in rev-vdW-DF2 on the structures' mesh, and such structures weren't sought for themselves.", "rev-vdW-DF2": 4.8, "RPBE": 5.42, "BEEF-vdW": 5.22, "r²SCAN+rVV10": 5.48}, {"member": "Sc", "note": "The clean slab may be a magnet, as its test with spin gave no usable energy. The state at 0.7 Å may be a magnet, as its test with spin gave no usable energy. The state at 3.8 Å has a whole plane of the film shifted sideways by 0.3 Å, so its energy may depend on the slab's size."}, {"member": "Ti", "note": "The clean slab may be a magnet, as its test with spin gave no usable energy. The state at 0.7 Å has one of the film's atoms 1.2 Å off its site, so its energy includes that rearrangement."}, {"member": "Cu", "note": "The clean slab may be a magnet, as its test with spin gave no usable energy."}, {"member": "Ga", "note": "The clean slab may be a magnet, as its test with spin gave no usable energy. The state at 3.8 Å has one of the film's atoms 1.3 Å off its site, so its energy includes that rearrangement.", "rev-vdW-DF2": -0.07, "BEEF-vdW": 0.09}, {"member": "Ge", "note": "The clean slab may be a magnet, as its test with spin gave no usable energy. The state at 3.8 Å has one of the film's atoms 1.4 Å off its site, so its energy includes that rearrangement.", "rev-vdW-DF2": 2.25, "RPBE": 2.21, "BEEF-vdW": 2.28, "r²SCAN+rVV10": 2.39}, {"member": "As", "note": "The clean slab may be a magnet, as its test with spin gave no usable energy. The state at 0.0 Å isn't the lowest that was found. A structure with the guest over 2.4 Å from the site lies 0.08 eV lower, in rev-vdW-DF2 on the structures' mesh, and such structures weren't sought for themselves. The state at 3.8 Å has one of the film's atoms 1.2 Å off its site, so its energy includes that rearrangement.", "rev-vdW-DF2": 1.89, "RPBE": 2.29, "BEEF-vdW": 2.03, "r²SCAN+rVV10": 2.42}, {"member": "Br", "note": "The clean slab may be a magnet, as its test with spin gave no usable energy. The state at 4.4 Å isn't the lowest that was found. A structure with one of the film's atoms moved by over 1.5 Å lies 1.12 eV lower, in rev-vdW-DF2 on the structures' mesh, and such structures weren't sought for themselves.", "rev-vdW-DF2": 5.14, "RPBE": 5.73, "BEEF-vdW": 5.54, "r²SCAN+rVV10": 5.98}, {"member": "Zr", "note": "The clean slab may be a magnet, as its test with spin gave no usable energy. The state at 3.8 Å has a whole plane of the film shifted sideways by 0.3 Å, so its energy may depend on the slab's size.", "RPBE": 0.5}, {"member": "Nb", "note": "The clean slab may be a magnet, as its test with spin gave no usable energy. The state at 0.7 Å has one of the film's atoms 1.3 Å off its site, so its energy includes that rearrangement. The state at 3.8 Å has a whole plane of the film shifted sideways by 0.3 Å, so its energy may depend on the slab's size."}, {"member": "Mo", "note": "The clean slab may be a magnet, as its test with spin gave no usable energy.", "rev-vdW-DF2": 1.05, "BEEF-vdW": 0.98, "r²SCAN+rVV10": 1.2}, {"member": "Ru", "note": "The clean slab may be a magnet, as its test with spin gave no usable energy."}, {"member": "Rh", "note": "The clean slab may be a magnet, as its test with spin gave no usable energy. The state at 0.0 Å may be a magnet, as its test with spin gave no usable energy.", "r²SCAN+rVV10": -0.3}, {"member": "Pd", "note": "The clean slab may be a magnet, as its test with spin gave no usable energy.", "rev-vdW-DF2": 0.05, "RPBE": 0.04}, {"member": "Ag", "note": "The clean slab may be a magnet, as its test with spin gave no usable energy.", "rev-vdW-DF2": 1.65, "RPBE": 1.69, "BEEF-vdW": 1.82, "r²SCAN+rVV10": 1.85}, {"member": "In", "note": "At 0.0 Å the guest lies 0.9 Å off the site, beside or over the vacancy, rather than in it. The clean slab may be a magnet, as its test with spin gave no usable energy. The state at 3.8 Å has one of the film's atoms 1.4 Å off its site, so its energy includes that rearrangement."}, {"member": "Sn", "note": "The clean slab may be a magnet, as its test with spin gave no usable energy. The state at 3.8 Å has one of the film's atoms 1.5 Å off its site, so its energy includes that rearrangement.", "rev-vdW-DF2": 3.05, "RPBE": 3.04, "BEEF-vdW": 3.09, "r²SCAN+rVV10": 3.29}, {"member": "Sb", "note": "The clean slab may be a magnet, as its test with spin gave no usable energy. The state at 3.8 Å has one of the film's atoms 1.4 Å off its site, so its energy includes that rearrangement. The state at 3.8 Å isn't the lowest that was found. A structure with one of the film's atoms moved by over 1.5 Å lies 0.44 eV lower, in rev-vdW-DF2 on the structures' mesh, and such structures weren't sought for themselves. The state at 4.4 Å may be a magnet, as its test with spin gave no usable energy.", "rev-vdW-DF2": 2.25, "RPBE": 2.59, "BEEF-vdW": 2.34, "r²SCAN+rVV10": 2.7}, {"member": "I", "note": "The clean slab may be a magnet, as its test with spin gave no usable energy. The state at 4.4 Å isn't the lowest that was found. A structure with one of the film's atoms moved by over 1.5 Å lies 1.58 eV lower, in rev-vdW-DF2 on the structures' mesh, and such structures weren't sought for themselves.", "rev-vdW-DF2": 5.64, "RPBE": 6.17, "BEEF-vdW": 5.95, "r²SCAN+rVV10": 6.58}, {"member": "Hf", "note": "The clean slab may be a magnet, as its test with spin gave no usable energy. The state at 3.8 Å has a whole plane of the film shifted sideways by 0.3 Å, so its energy may depend on the slab's size.", "rev-vdW-DF2": 0.5}, {"member": "Ta", "note": "The clean slab may be a magnet, as its test with spin gave no usable energy. The state at 0.0 Å may be a magnet, as its test with spin gave no usable energy. The state at 0.7 Å has one of the film's atoms 1.3 Å off its site, so its energy includes that rearrangement. The state at 3.8 Å has a whole plane of the film shifted sideways by 0.3 Å, so its energy may depend on the slab's size. The state at 4.4 Å may be a magnet, as its test with spin gave no usable energy.", "RPBE": 0.91, "BEEF-vdW": 0.97, "r²SCAN+rVV10": 1.16}, {"member": "W", "note": "The clean slab may be a magnet, as its test with spin gave no usable energy. The state at 0.0 Å may be a magnet, as its test with spin gave no usable energy.", "rev-vdW-DF2": 1.52, "RPBE": 1.43, "BEEF-vdW": 1.47, "r²SCAN+rVV10": 1.7}, {"member": "Pt", "note": "The clean slab may be a magnet, as its test with spin gave no usable energy. The state at 0.0 Å may be a magnet, as its test with spin gave no usable energy.", "rev-vdW-DF2": 0.01, "RPBE": -0.06, "BEEF-vdW": 0.03, "r²SCAN+rVV10": 0.01}]}, {"quantity": "the energy at the outer site over that at the inner, in eV", "methods_and_checks": ["Plane-wave PAW DFT in VASP 6.6.1, with its usual datasets at 450 eV. rev-vdW-DF2 made the structures, from the proposals of the learned potential PET-MAD. RPBE, BEEF-vdW and r²SCAN+rVV10 are single points on those, with all lengths scaled to each one's own lattice. The face is an ideal one, in a small cell with no other defect, and energies are electronic unless they say otherwise. The outer site is that element's outermost, and the inner one the deepest that was calculated on the same sublattice, each with its depth under the face's outermost atoms. B, C, N, O, P, S, the halogens, Ga, As, In and Sb are counted from their hydrides less H2, H from H2, Mn from its free atom, and the rest from their solids. Our check against measurements, mostly quoted ones, had only lone atoms in pure metals, with no halogen and only two on a lattice site. It added the interstitials' zero-point energies. For the deepest H's energy against the enthalpy of solution in the bulk, in 14 cases (H), rev-vdW-DF2 was off by a mean 0.11 eV (24% of their mean size), and by 21% in the changes between them, which met our mark. The first figure is 42% in RPBE, 52% in BEEF-vdW and 23% in r²SCAN+rVV10. For the face's state against the deepest, beside the enthalpy of segregation, in 15 cases (C, S, Si and H), rev-vdW-DF2 was off by a mean 0.29 eV (23% of their mean size), and by 56% in the changes between them, which missed our mark. The first figure is 25% in RPBE, 25% in BEEF-vdW and 30% in r²SCAN+rVV10. Those on a lattice site were off by 0.70 eV (50%) and 0.75 eV (79%), against measurements that we had marked beforehand as weak."], "members": [{"member": "H", "note": "At 0.0 Å the guest lies 2.4 Å off the site, at the side of the vacancy, whose own cost these energies include. At 4.4 Å the guest lies 1.2 Å off the site, at the side of the vacancy, whose own cost these energies include. The clean slab may be a magnet, as its test with spin gave no usable energy.", "rev-vdW-DF2": -1.48, "RPBE": -1.39, "BEEF-vdW": -1.54, "r²SCAN+rVV10": -1.59}, {"member": "B", "note": "The clean slab may be a magnet, as its test with spin gave no usable energy.", "rev-vdW-DF2": -1.82, "RPBE": -1.72, "BEEF-vdW": -1.73, "r²SCAN+rVV10": -2.04}, {"member": "C", "note": "At 0.0 Å the guest lies 0.9 Å off the site, beside or over the vacancy, rather than in it. At 4.4 Å the guest lies 1.7 Å off the site, beside or over the vacancy, rather than in it. The clean slab may be a magnet, as its test with spin gave no usable energy.", "rev-vdW-DF2": -1.65, "RPBE": -1.54, "BEEF-vdW": -1.71, "r²SCAN+rVV10": -1.9}, {"member": "O", "note": "At 0.0 Å the guest lies 2.1 Å off the site, beside or over the vacancy, rather than in it. At 4.4 Å the guest lies 1.5 Å off the site, beside or over the vacancy, rather than in it. The clean slab may be a magnet, as its test with spin gave no usable energy.", "rev-vdW-DF2": -2.1, "RPBE": -2.16, "BEEF-vdW": -2.21, "r²SCAN+rVV10": -2.25}, {"member": "F", "note": "At 0.0 Å the guest lies 2.2 Å off the site, beside or over the vacancy, rather than in it. The clean slab may be a magnet, as its test with spin gave no usable energy.", "rev-vdW-DF2": -3.79, "RPBE": -3.91, "BEEF-vdW": -3.93, "r²SCAN+rVV10": -4.13}, {"member": "Mg", "note": "The clean slab may be a magnet, as its test with spin gave no usable energy. The state at 0.0 Å may be a magnet, as its test with spin gave no usable energy.", "rev-vdW-DF2": -1.45, "RPBE": -1.19, "BEEF-vdW": -1.32, "r²SCAN+rVV10": -1.63}, {"member": "Al", "note": "The clean slab may be a magnet, as its test with spin gave no usable energy. The state at 3.8 Å has one of the film's atoms 1.4 Å off its site, so its energy includes that rearrangement.", "r²SCAN+rVV10": -1.03}, {"member": "Si", "note": "The clean slab may be a magnet, as its test with spin gave no usable energy. The state at 3.8 Å may be a magnet, as its test with spin gave no usable energy. The state at 3.8 Å has one of the film's atoms 1.2 Å off its site, so its energy includes that rearrangement.", "rev-vdW-DF2": -1.53, "RPBE": -1.41, "BEEF-vdW": -1.46, "r²SCAN+rVV10": -1.68}, {"member": "P", "note": "The clean slab may be a magnet, as its test with spin gave no usable energy. The state at 0.0 Å isn't the lowest that was found. A structure with the guest over 2.4 Å from the site lies 0.12 eV lower, in rev-vdW-DF2 on the structures' mesh, and such structures weren't sought for themselves.", "rev-vdW-DF2": -2.33, "RPBE": -2.31, "BEEF-vdW": -2.38, "r²SCAN+rVV10": -2.72}, {"member": "S", "note": "At 0.0 Å the guest lies 2.1 Å off the site, beside or over the vacancy, rather than in it. The clean slab may be a magnet, as its test with spin gave no usable energy. The state at 0.0 Å may be a magnet, as its test with spin gave no usable energy. The state at 0.0 Å isn't the lowest that was found. A structure with the guest over 2.4 Å from the site lies 0.18 eV lower, in rev-vdW-DF2 on the structures' mesh, and such structures weren't sought for themselves. The state at 0.7 Å may be a magnet, as its test with spin gave no usable energy. The state at 0.7 Å isn't the lowest that was found. A structure with the guest over 2.4 Å from the site lies 0.69 eV lower, in rev-vdW-DF2 on the structures' mesh, and such structures weren't sought for themselves.", "rev-vdW-DF2": -3.59, "RPBE": -3.66, "BEEF-vdW": -3.76, "r²SCAN+rVV10": -4.13}, {"member": "Cl", "note": "At 0.0 Å the guest lies 2.3 Å off the site, beside or over the vacancy, rather than in it. The clean slab may be a magnet, as its test with spin gave no usable energy. The state at 0.0 Å isn't the lowest that was found. A structure with the guest over 2.4 Å from the site lies 0.18 eV lower, in rev-vdW-DF2 on the structures' mesh, and such structures weren't sought for themselves. The state at 4.4 Å isn't the lowest that was found. A structure with one of the film's atoms moved by over 1.5 Å lies 0.86 eV lower, in rev-vdW-DF2 on the structures' mesh, and such structures weren't sought for themselves.", "rev-vdW-DF2": -5.36, "RPBE": -5.52, "BEEF-vdW": -5.59, "r²SCAN+rVV10": -6.1}, {"member": "Sc", "note": "The clean slab may be a magnet, as its test with spin gave no usable energy. The state at 0.7 Å may be a magnet, as its test with spin gave no usable energy. The state at 3.8 Å has a whole plane of the film shifted sideways by 0.3 Å, so its energy may depend on the slab's size.", "RPBE": -0.97, "BEEF-vdW": -1.07, "r²SCAN+rVV10": -1.48}, {"member": "Ti", "note": "The clean slab may be a magnet, as its test with spin gave no usable energy. The state at 0.7 Å has one of the film's atoms 1.2 Å off its site, so its energy includes that rearrangement.", "rev-vdW-DF2": -0.06, "RPBE": 0.0, "BEEF-vdW": -0.04}, {"member": "Cu", "note": "The clean slab may be a magnet, as its test with spin gave no usable energy.", "RPBE": -0.55, "r²SCAN+rVV10": -0.61}, {"member": "Ga", "note": "The clean slab may be a magnet, as its test with spin gave no usable energy. The state at 3.8 Å has one of the film's atoms 1.3 Å off its site, so its energy includes that rearrangement.", "rev-vdW-DF2": -1.69, "RPBE": -1.59, "BEEF-vdW": -1.71, "r²SCAN+rVV10": -1.7}, {"member": "Ge", "note": "The clean slab may be a magnet, as its test with spin gave no usable energy. The state at 3.8 Å has one of the film's atoms 1.4 Å off its site, so its energy includes that rearrangement.", "rev-vdW-DF2": -2.52, "RPBE": -2.41, "BEEF-vdW": -2.54, "r²SCAN+rVV10": -2.68}, {"member": "As", "note": "The clean slab may be a magnet, as its test with spin gave no usable energy. The state at 0.0 Å isn't the lowest that was found. A structure with the guest over 2.4 Å from the site lies 0.08 eV lower, in rev-vdW-DF2 on the structures' mesh, and such structures weren't sought for themselves. The state at 3.8 Å has one of the film's atoms 1.2 Å off its site, so its energy includes that rearrangement.", "rev-vdW-DF2": -2.94, "RPBE": -2.87, "BEEF-vdW": -2.98, "r²SCAN+rVV10": -3.43}, {"member": "Zr", "note": "The clean slab may be a magnet, as its test with spin gave no usable energy. The state at 3.8 Å has a whole plane of the film shifted sideways by 0.3 Å, so its energy may depend on the slab's size.", "rev-vdW-DF2": -0.69, "RPBE": -0.56, "r²SCAN+rVV10": -1.11}, {"member": "Nb", "note": "The clean slab may be a magnet, as its test with spin gave no usable energy. The state at 0.7 Å has one of the film's atoms 1.3 Å off its site, so its energy includes that rearrangement. The state at 3.8 Å has a whole plane of the film shifted sideways by 0.3 Å, so its energy may depend on the slab's size.", "rev-vdW-DF2": 0.26, "RPBE": 0.32, "r²SCAN+rVV10": -0.03}, {"member": "Mo", "note": "The clean slab may be a magnet, as its test with spin gave no usable energy.", "rev-vdW-DF2": 0.72, "RPBE": 0.72, "BEEF-vdW": 0.7, "r²SCAN+rVV10": 0.53}, {"member": "Ru", "note": "The clean slab may be a magnet, as its test with spin gave no usable energy.", "rev-vdW-DF2": 0.56, "RPBE": 0.5, "BEEF-vdW": 0.48, "r²SCAN+rVV10": 0.46}, {"member": "Rh", "note": "The clean slab may be a magnet, as its test with spin gave no usable energy. The state at 0.0 Å may be a magnet, as its test with spin gave no usable energy.", "RPBE": 0.1, "BEEF-vdW": 0.08, "r²SCAN+rVV10": 0.08}, {"member": "Pd", "note": "The clean slab may be a magnet, as its test with spin gave no usable energy.", "RPBE": -0.51, "BEEF-vdW": -0.55, "r²SCAN+rVV10": -0.56}, {"member": "Ag", "note": "The clean slab may be a magnet, as its test with spin gave no usable energy.", "rev-vdW-DF2": -1.3, "RPBE": -1.37, "BEEF-vdW": -1.45, "r²SCAN+rVV10": -1.48}, {"member": "In", "note": "At 0.0 Å the guest lies 0.9 Å off the site, beside or over the vacancy, rather than in it. The clean slab may be a magnet, as its test with spin gave no usable energy. The state at 3.8 Å has one of the film's atoms 1.4 Å off its site, so its energy includes that rearrangement.", "rev-vdW-DF2": -2.88, "RPBE": -2.77, "BEEF-vdW": -2.93, "r²SCAN+rVV10": -3.02}, {"member": "Sn", "note": "The clean slab may be a magnet, as its test with spin gave no usable energy. The state at 3.8 Å has one of the film's atoms 1.5 Å off its site, so its energy includes that rearrangement.", "rev-vdW-DF2": -3.61, "RPBE": -3.46, "BEEF-vdW": -3.63, "r²SCAN+rVV10": -3.88}, {"member": "Sb", "note": "The clean slab may be a magnet, as its test with spin gave no usable energy. The state at 3.8 Å has one of the film's atoms 1.4 Å off its site, so its energy includes that rearrangement. The state at 3.8 Å isn't the lowest that was found. A structure with one of the film's atoms moved by over 1.5 Å lies 0.44 eV lower, in rev-vdW-DF2 on the structures' mesh, and such structures weren't sought for themselves. The state at 4.4 Å may be a magnet, as its test with spin gave no usable energy.", "rev-vdW-DF2": -4.13, "RPBE": -3.96, "BEEF-vdW": -4.1, "r²SCAN+rVV10": -4.63}, {"member": "Hf", "note": "The clean slab may be a magnet, as its test with spin gave no usable energy. The state at 3.8 Å has a whole plane of the film shifted sideways by 0.3 Å, so its energy may depend on the slab's size.", "rev-vdW-DF2": -0.26, "RPBE": -0.16, "BEEF-vdW": -0.22, "r²SCAN+rVV10": -0.54}, {"member": "Ta", "note": "The clean slab may be a magnet, as its test with spin gave no usable energy. The state at 0.0 Å may be a magnet, as its test with spin gave no usable energy. The state at 0.7 Å has one of the film's atoms 1.3 Å off its site, so its energy includes that rearrangement. The state at 3.8 Å has a whole plane of the film shifted sideways by 0.3 Å, so its energy may depend on the slab's size. The state at 4.4 Å may be a magnet, as its test with spin gave no usable energy.", "rev-vdW-DF2": 0.55, "r²SCAN+rVV10": 0.32}, {"member": "W", "note": "The clean slab may be a magnet, as its test with spin gave no usable energy. The state at 0.0 Å may be a magnet, as its test with spin gave no usable energy.", "rev-vdW-DF2": 1.04, "RPBE": 1.07, "r²SCAN+rVV10": 0.91}, {"member": "Pt", "note": "The clean slab may be a magnet, as its test with spin gave no usable energy. The state at 0.0 Å may be a magnet, as its test with spin gave no usable energy.", "rev-vdW-DF2": -0.3, "RPBE": -0.37, "BEEF-vdW": -0.39}]}]}